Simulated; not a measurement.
{"formula": "MgCr2O4", "space_group": "Fd-3m", "property": "relaxed structure and ground state", "method": {"name": "BEEF-vdW", "program": "VASP 6.6.1", "in_general": "The crystal is relaxed with density functional theory in VASP, a plane-wave PAW code, using BEEF-vdW, a nonlocal van der Waals functional that was trained on molecules, solids and surfaces, with spin. DFT starts from a learned potential's guess (PET-MAD or PET-OMat) where that lies near the starting structure, and from the starting structure too where the guess goes far. A few collinear magnetic orders are tried wherever a moment survives, and the relaxation keeps the starting symmetry unless such an order lowers it. All this is at 0 K, for perfectly ordered crystals, without zero-point energy, spin–orbit coupling or a Hubbard U. VASP gives the energies, forces and stresses, and our own optimiser moves the atoms and the cell, with the stress corrected for the finite cutoff."}, "values": {"volume_Å3_per_atom": 10.72, "density_g_per_cm3": 4.26, "formation_energy_eV_per_atom": -2.288, "band_gap_eV": 1.92, "least_direct_gap_eV": 1.92, "magnetic_order": "antiferromagnetic", "net_spin_moment_μB_per_formula_unit": 0.0, "largest_atomic_spin_moment_μB": 2.42}, "structure": {"origin_choice": 2, "cell": {"a": 8.436}, "sites": [["Mg", "8a", 0.125, 0.125, 0.125], ["Cr", "16d", 0.5, 0.5, 0.5], ["O", "32e", 0.2611, 0.2611, 0.2611]], "relaxed_in": "BEEF-vdW", "starting_structure": "a measured one from the Crystallography Open Database", "before_relaxation": {"space_group": "Fd-3m", "origin_choice": 2, "cell": {"a": 8.327}, "sites": [["Mg", "8a", 0.125, 0.125, 0.125], ["Cr", "16d", 0.5, 0.5, 0.5], ["O", "32e", 0.2589, 0.2589, 0.2589]]}}, "measured": ["Measured at an unlisted temperature: a = 8.329 Å (Tarantino et al., IUCrJ, 2016; COD 1543900). The relaxed volume is 3.9% larger. In the measured cell, the relaxed fractional coordinates put every atom within 0.01 Å of its measured place.", "The calculation began from the structure of COD 1533115 (Ehrenberg et al., Powder Diffraction 17, 230, 2002)."], "notes_on_the_results": {"notes": ["Relaxed MgCr₂O₄: space group Fd-3m, 14 atoms in the primitive cell, 10.72 Å³ per atom, 4.26 g/cm³", "Neighbours: Mg has 4 O at 1.99 Å [MgO₄ tetrahedron]. Cr has 6 O at 2.02 Å [CrO₆ octahedron, angles 85 to 95°]. O has 1 Mg at 1.99 Å and 3 Cr at 2.02 Å. The shortest Cr–Cr distance is 2.98 Å, Mg–Cr 3.50 Å and Mg–Mg 3.65 Å.", "Formation energy: −2.288 eV per atom, from hcp Mg (space group P6_3/mmc), antiferromagnetic bcc Cr (space group Im-3m) and O₂ molecules.", "Magnetism: antiferromagnetic, with no net moment. Spins are opposed in 2/3 of the Cr–Cr pairs at 2.98 Å. The spins form (210) layers 0.9 Å apart, two up and two down. The moments within atomic spheres, whose radii are about 0.4 of each atom's shortest bond and so grow with it, are Cr ±2.42 μB.", "This is the lowest state found from six collinear starts. On the structure relaxed from parallel spins, rougher runs with fewer k-points give the states these energies in meV per Cr, by the share of Cr–Cr pairs that are opposed: this order (2/3 at 2.99 Å and 1/3 at 5.18 Å), −45; 2/3 at 2.99 Å and 2/3 at 5.18 Å, −40; half at 2.99 Å and half at 5.18 Å, −30; 1/3 at 2.99 Å and 2/3 at 5.18 Å, −25; parallel, 0. With each relaxed and with the full k-points, this state lies 47 meV per Cr below parallel spins. The list leaves out the state without moments, which lies at +1587.", "This order strains the crystal by up to 0.4% and shifts atoms by up to 0.02 Å, which is averaged out in the structure above.", "Band gap (BEEF-vdW): 1.92 eV, direct. That is in the zone of the magnetic cell, which is twice as large as the crystal's primitive cell and folds its bands."]}, "run_times": {"this_calculation": ["The learned potential PET-OMat, first guess at the structure, which DFT may not use (14 atoms): 10 s on 4 vCPUs (Intel Xeon).", "VASP, BEEF-vdW single point, 7 runs (14 atoms): from 28 s (3×3×3 k-mesh, light settings) to 93 s (5×5×5 k-mesh, spin-polarised) on 16 vCPUs (AMD EPYC), summing to 6.5 min.", "VASP, BEEF-vdW single point, 3 runs (28 atoms, spin-polarised): from 2.7 min (32 k-points, light settings) to 3.9 min (64 k-points) on 32 vCPUs (AMD EPYC), summing to 10 min.", "The learned potential PET-OMat, finite-difference Hessian to precondition DFT's relaxation, 3 runs: from 9 s (14 atoms) to 10 s (28 atoms) on 4 vCPUs (Intel Xeon), summing to 29 s.", "VASP, BEEF-vdW relaxation (14 atoms, 3×3×3 k-mesh, spin-polarised, 3 steps): 2.8 min on 16 vCPUs (AMD EPYC).", "VASP, BEEF-vdW relaxation, 2 runs (28 atoms, 3×3×3 k-mesh, spin-polarised, 4 steps): 4.6 to 7.2 min each on 32 vCPUs.", "VASP, BEEF-vdW single point with band energies (28 atoms, 64 k-points, bands at 117 k-points, spin-polarised): 25 min on 32 vCPUs (AMD EPYC).", "Together these used 28 vCPU-hours."]}}